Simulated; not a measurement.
{"formula": "CaTi2O5", "space_group": "Pbam", "property": "point defect", "of": {"defect": "Li on Ca's site"}, "method": {"name": "DD-RSH-CAM supercell at one k-point, with the atoms held where r²SCAN left them after a search in PBEsol, and corrected for its size", "program": "VASP 6.6.1, with our DFT code for the band gap and the permittivities, and pydefect 0.10.1 for the correction", "known_error": "Four deep acceptors' levels were 0.4 to 1.2 eV deeper than measured."}, "notes": ["Charges from +3 to −1 were calculated, in a supercell of 64 atoms whose images lie 9.6 Å apart. There, at one mean-value k-point, away from Γ, VASP relaxed 20 defect structures with PBEsol, and then, with r²SCAN, the best at each charge that the defect held. A relaxation stops, often at its first step in the second functional, once it is predicted to gain under 4 meV more in the first or 8 meV in the second, and that gain is counted. One that runs out of steps may have up to 50 meV left. The size correction (after Kumagai and Oba) uses a static permittivity of 15 to 44 by axis.", "This Li has no valence electron left to give once the defect's charge is −1, so at +3 the further holes are on the host's atoms. Only the nearest neighbours are listed, so longer bonds may be left out.", "The remaining notes are on the crystal's structure and ground state.", "In a wide-gap oxide of Ti, V, Nb, Ta, Mo or W, the gap in r²SCAN is typically 0 to 15% below the measured edge of absorption, by our tests."], "caution": "Some of these results are doubtful; see the notes after them.", "structure": {"cell": {"a": 7.559, "b": 8.531, "c": 5.854}, "sites": [["Ca", "4g", 0.1362, 0.3353, 0], ["Ti", "4e", 0, 0, 0.2407], ["Ti", "4h", 0.1152, 0.6424, 0.5], ["O", "4f", 0, 0.5, 0.2871], ["O", "4g", 0.1566, 0.0564, 0], ["O", "4h", 0.1585, 0.0742, 0.5], ["O", "8i", 0.1046, 0.7946, 0.2606]], "relaxed_in": "r²SCAN", "starting_structure": "a guess, made by putting other elements into another crystal's structure, and relaxing or resizing it with learned potentials"}, "values": {"host_band_gap_eV": 5.52, "stable_charges": [3, 0, -1], "further_charges_may_be_stable": true, "transition_levels": [{"charges": "+3/0", "above_valence_band_eV": 1.67, "below_conduction_band_eV": 3.85}, {"charges": "0/-1", "above_valence_band_eV": 1.82, "below_conduction_band_eV": 3.7}]}, "ground_state": {"method": "r²SCAN", "program": "our DFT code", "energy_above_hull_meV_per_atom": 0, "magnetic_order": "none"}, "notes_on_the_results": {"notes": ["VASP then ran DD-RSH-CAM on five of the defect's structures and on the perfect cell, with the atoms held. Those are the states that were stable in r²SCAN or might become so, and the hybrid hasn't tested any other charge. The valence-band top is the perfect cell's highest level, moved by r²SCAN's step from its k-point to the true top, and the gap of 5.5 eV is DD-RSH-CAM's by our DFT code. DD-RSH-CAM's share of exact exchange falls from 100% at short range to 21% at long range, which is the inverse of the crystal's electronic permittivity, and is half way between at 0.3 Å. Where a band edge is made of d levels whose shell isn't full, DD-RSH-CAM's gap can be far too wide: by 1 to 3 eV in the monoxides from MnO to NiO (Liu et al., 2020, J. Phys.: Condens. Matter 32, 015502). In our tests it is 0.7 eV too wide in TiO₂, whose shell is empty, and in LiCoO₂, whose cobalt has no moment, it is 6.5 eV where HSE06 gives 4.2.", "As the Fermi level rises through the gap, the defect's charge goes from +3 to 0, then −1. (+3/0) lies 1.67 eV above the valence-band top and 3.85 eV below the conduction-band bottom. It takes more than one electron at once (negative U), and there the charge +2 lies 0.04 eV higher and +1 lies 0.37 eV higher. (0/−1) lies 1.82 eV above the valence-band top and 3.70 eV below the conduction-band bottom.", "Counting from the valence-band top, the study from r²SCAN's energies, in HSE06's gap of 4.3 eV, has (+3/0) at 0.82 eV; (0/−1) at 1.09 eV. That puts (+3/0) 3.47 eV and (0/−1) 3.20 eV below HSE06's conduction-band bottom. That study's energy at a charge of 0 isn't plain r²SCAN's, whose self-interaction tends to spread a carrier. The trapped hole's energy is taken from its orbital, as calculated in the same structure without that carrier.", "At a charge of −1, it has 4 O at 1.98 to 2.34 Å, where Ca had 8 O at 2.38 to 2.62 Å (of which 4 O are now 3.10 to 3.27 Å away), and lies 0.8 Å off the site. At a charge of 0, with one unpaired electron and 87% of the atoms' spin on two O, it has 4 O at 1.97 to 2.33 Å, where Ca had 8 O at 2.38 to 2.62 Å (of which 4 O are now 3.15 to 3.27 Å away), and lies 0.8 Å off the site. At a charge of +3, it has 4 O at 1.91 to 2.07 Å, where Ca had 8 O at 2.38 to 2.62 Å (of which 4 O are now 2.75 to 2.98 Å away), and lies 0.7 Å off the site, and one O atom has moved 1.9 Å off its site, and two O have formed a bond of 1.47 Å.", "At a charge of +3, DD-RSH-CAM leaves a force of 1.8 eV/Å, net of any in the perfect cell, on an atom, so that state might gain up to some tenths of an eV by relaxing. With self-interaction taken out, the study in r²SCAN traps a hole 1.09 eV from the valence-band top, at a charge of 0. Methods can differ by half an eV or more on such a carrier, even on one structure.", "In the study in r²SCAN, the last hole at a charge of +3 is bound hardly more deeply, if at all, than one that traps itself in the perfect crystal, which gains 0.72 eV with its self-interaction avoided. So it may belong or pass to the host, and that charge may not be stable."]}, "run_times": {"this_property": ["Our DFT code, r²SCAN DFPT permittivity and Born charges with their ground state (32 atoms, 24 k-points, further k-points of its own for the field's response): 24 s on 16 vCPUs (AMD EPYC).", "Our DFT code, RPA@r²SCAN dielectric matrix at one q-point with its ground state (32 atoms, 2 k-points, 1,575 empty bands, 150 eV screening cutoff): 50 s on 16 vCPUs (AMD EPYC).", "Our DFT code, DD-RSH-CAM single point (32 atoms, 16 k-points): 2.2 min on 16 vCPUs (AMD EPYC).", "Our DFT code, DD-RSH-CAM's screened stand-in single point with band energies (32 atoms, 16 k-points, bands at 4 k-points): 3.5 min on 16 vCPUs (AMD EPYC).", "Our DFT code, r²SCAN single point (32 atoms, 24 k-points): 18 s on 4 vCPUs (AMD EPYC).", "Our DFT code, HSE06 single point with band energies (32 atoms, 16 k-points, bands at 4 k-points): 3.1 min on 16 vCPUs (AMD EPYC).", "Our DFT code, r²SCAN single point with band energies (32 atoms, 54 k-points, bands at 4 k-points): 24 s on 4 vCPUs (AMD EPYC).", "Our DFT code, r²SCAN DFPT Γ-point phonons, permittivity and Born charges with their ground state (32 atoms, 24 k-points, further k-points of its own for the field's response): 92 s on 16 vCPUs (AMD EPYC).", "pydefect, finite-size charge corrections, 35 runs: 2 to 3 s each on 4 vCPUs, summing to 81 s.", "Its runs, timed or not, include those on the perfect crystal, and the semilocal search for the defect's structures."]}}